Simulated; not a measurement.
{"formula": "Zr2Cu2GeSiAs2", "space_group": "P-4m2", "property": "optical response and colour of a metal", "method": {"name": "r²SCAN", "program": "dft", "known_error": "In our tests on 21 metals, its reflectance near 633 nm missed the measured one by 4 percentage points in the median, but by 19 to 28 in copper, TiN and AuAl₂, and in an earlier test by 38 in VN."}, "notes": ["The spectrum is that of independent particles, without local fields or spin–orbit coupling. The free electrons' damping isn't calculated, but taken as 0.1 eV. The transitions between bands are smeared by 0.1 eV, and their lifetimes, which would smooth peaks and dips, are left out.", "A reflectance is a flat surface's at normal incidence, and the colour is that of its mirror reflection in daylight. They and ε are means over polarisations. The film is free-standing and has that mean ε, and the sunlight is AM1.5G. The sphere is far smaller than the wavelength, and a value for a range is a mean over photon energy. The dip is the lowest clear local minimum from 390 to 750 nm, and its place is only rough.", "r²SCAN puts the filled d bands of Cu too high, so any transitions from them begin too low, in a true metal by some tenths of an eV.", "The lowest plasmon is taken as the first energy at which ε₁ rises through zero with an ε₂ under 2, or under 5 if that zero is sharp. The strongest peak of energy loss can lie far higher. Over 8 eV ε₁ often grazes zero, so the plasmon can be many eV wide, and another zero could have counted. Its energy hasn't been tested against measurement."], "structure": {"cell": {"a": 3.68, "c": 9.692}, "sites": [["Zr", "2g", 0, 0.5, 0.276], ["Cu", "1a", 0, 0, 0], ["Cu", "1b", 0.5, 0.5, 0], ["Ge", "1c", 0.5, 0.5, 0.5], ["Si", "1d", 0, 0, 0.5], ["As", "2g", 0, 0.5, 0.8253]], "relaxed_in": "r²SCAN", "starting_structure": "a calculated one from the Open Quantum Materials Database"}, "values": {"unscreened_plasma_energy_of_free_electrons_eV": 3.2, "least_unscreened_plasma_energy_over_polarisations_eV": 1.93, "polarisation_of_plasmon_and_onset": "across c", "lowest_plasmon_eV": 18.1, "interband_onset_eV": null, "reflectance_percent": {"450 nm": 46, "550 nm": 49, "633 nm": 48, "650 nm": 49}, "permittivity_at_633_nm": {"ε1": 8.1, "ε2": 19}, "dip_in_reflectance": {"wavelength_nm": 400, "reflectance_percent": 44}, "interband_ε2": {"0.5 eV": 38, "0.75 eV": 34, "1 eV": 25, "1.25 eV": 22, "1.5 eV": 20, "2 eV": 19, "3 eV": 15, "5 eV": 12}, "colour_CIELAB": {"L*": 75, "a*": -2, "b*": 3, "C*": 4}, "sunlight_absorbed_by_an_opaque_piece_percent": 49, "daylight_through_a_10_nm_film_percent": 23, "width_of_hyperbolic_range_eV": 0.0, "absorption_of_a_small_sphere_in_water_um2_per_um3": {"400 to 700 nm": 12, "700 to 1350 nm": 5.0}, "mean_interband_ε2_from_800_to_2500_nm": 27}, "ground_state": {"method": "r²SCAN", "program": "dft", "energy_above_hull_meV_per_atom": 24, "magnetic_order": "none"}, "notes_on_the_results": {"notes": ["The free electrons' plasma energy is 3.20 eV (3.7 across c and 1.9 along c). The plasmon is given for light polarised across c, where the crystal conducts best. That polarisation's ε₁ first rises through zero at 1.13 eV, but with an ε₂ of 26 that is too damped to count as a plasmon. The lowest zero that is sharp, or has little loss, is the plasmon at 18.10 eV.", "Up to 8 eV, the mean ε₂ of the transitions between bands has a local peak of 38 at 0.6 eV. For light polarised across c, the ε₂ of the transitions between bands is already over 1 at 0.3 eV, the lowest energy that is looked at, so no onset is given. A clear window, in which it stays under 1 just above the plasmon, is looked for only where the plasmon lies under 5 eV.", "At 633 nm, depending on the polarisation, it reflects 48% across c and 50% along c, a contrast of 2 points.", "The absorption of a small sphere of it in water has no strong, clear peak between 0.5 and 5 eV, but rises to 43 μm² per μm³ by 5 eV. The sphere's plasmon needs ε₁ near −3.5 and a small ε₂.", "From 0.3 eV, the lowest energy that is looked at, to 1.13 eV, ε₁ is negative for one polarisation and positive for another, and that is the widest of several such stretches. But to count as hyperbolic it has to be larger in size than ε₂ in both, and no such range is 0.05 eV wide. Within that stretch it comes nearest at 0.36 eV, where ε is −33 + 65i across c and 9.9 + 19i along c."]}, "run_times": {"this_property": ["r²SCAN single point with independent-particle optics (8 atoms, 432 k-points, 106 bands, k·p interpolation between the k-points): 74 s on 4 vCPUs (AMD EPYC)."]}}